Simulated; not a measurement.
{"formula": "Sc3Au4In", "space_group": "P4/mmm", "property": "orbital make-up of the electronic states", "method": {"name": "r²SCAN, with Löwdin's projections of the states", "program": "our DFT code", "known_error": "In our tests on 61 crystals, our DFT code and VASP agreed within 0.05 eV on a centre and 1 point on a share nine times in ten, but another choice of orbitals often changes a share by 10 to 60% of itself, and typically moves a centre by 0.1 eV, or by 0.3 for an early metal's d and 0.7 for a metal's p."}, "notes": ["Our DFT code projects the states on free atoms' orbitals, made orthogonal by Löwdin's method, and our own script averages over energy, so counts and shares are approximate.", "A shell's centre is the mean energy of the middle 80% of its filled states, over all its element's atoms, and its marks are the means around their 10% and 90% points. Its count includes its share of the bonds, so a formally empty shell has one too.", "Energies are from the Fermi level, and states are counted down to −12 eV, or −17 for Sc 3d, In 5s and In 5p. A shell may have gaps between its marks, so its centre is a mean and needn't be a level. Weight in a distant band can pull a mark far out, and the centre too.", "Densities of states are of both spins, and are converged to about 5%, except beside narrow peaks and in dips. Those at the Fermi level are averaged over about 0.1 eV, so beside a steep edge they take in its tail.", "The rest of the states lies in shells that aren't named, such as most elements' outer s, or in no orbital, as between the atoms. Most metals' empty p shells aren't projected on, so their neighbours' counts and shares take in part of that weight.", "The d shell of Sc is wide enough to take in part of the neighbours' states, so its weight in the filled states and at the Fermi level can be too high.", "These states are calculated without spin–orbit coupling, which would split Au 5d and In 5p."], "values": {"filled_shells": {"Sc 3d": {"electrons_per_atom": 1.9, "centre_eV": -2.55, "lower_mark_eV": -5.9, "upper_mark_eV": -0.3}, "Au 5d": {"electrons_per_atom": 9.6, "centre_eV": -5.15, "lower_mark_eV": -6.0, "upper_mark_eV": -4.0}, "In 5s": {"electrons_per_atom": 1.4, "centre_eV": -5.91, "lower_mark_eV": -8.6, "upper_mark_eV": -1.5}, "In 5p": {"electrons_per_atom": 2.7, "centre_eV": -3.38, "lower_mark_eV": -6.7, "upper_mark_eV": -0.5}}, "states_at_the_fermi_level_per_eV_per_atom": 0.49, "mean_states_per_eV_per_atom_in_ranges_from_the_fermi_level": {"−1.5 to 0 eV": 0.47, "−0.3 to 0 eV": 0.51, "0 to 0.3 eV": 0.55, "0 to 1.5 eV": 0.79}, "shares_at_the_fermi_level_percent": {"Sc 3d": 57, "In 5p": 10, "Au 5d": 8, "In 5s": 1, "the rest": 23}, "states_at_the_fermi_level_per_eV_per_atom_of_its_element": {"Sc 3d": 0.76, "Au 5d": 0.08, "In 5s": 0.028, "In 5p": 0.41}}, "structure": {"cell": {"a": 4.705, "c": 6.986}, "sites": [["Sc", "1a", 0, 0, 0], ["Sc", "1b", 0, 0, 0.5], ["Sc", "1c", 0.5, 0.5, 0], ["Au", "4i", 0, 0.5, 0.2403], ["In", "1d", 0.5, 0.5, 0.5]], "relaxed_in": "r²SCAN", "starting_structure": "a calculated one from the Alexandria database"}, "ground_state": {"method": "r²SCAN", "program": "our DFT code", "energy_above_hull_meV_per_atom": 77, "magnetic_order": "none"}, "notes_on_the_results": {"notes": ["Within 1.5 eV of the Fermi level the density of states, per eV and atom and averaged over about 0.1 eV, is highest (1.03) at +0.80 eV. Within 1.5 eV of the Fermi level it is lowest (0.32) at the lower end of that range."]}, "run_times": {"this_property": ["Our DFT code, r²SCAN single point with density of states (8 atoms, 320 k-points, 1,960-point k-mesh for the density of states): 17 s on 16 vCPUs (AMD EPYC)."]}}